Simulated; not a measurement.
{"title": "AlCl₃(g) + H* → AlCl₂* + HCl(g), at a surface N adatom on H-covered InN(0001)-2×2 with N adatoms", "sort": "exchange with a surface group", "process": "epitaxy on InN from the vapour, or its doping, pretreatment or contamination", "equation": "AlCl₃(g) + H* → AlCl₂* + HCl(g)", "surface": "H-covered InN(0001)-2×2 with N adatoms: the face that ends in In, with one adatom over a hollow and one rest atom in each 2×2 unit. Each dangling bond bears H. The site is a surface N atom. In the equation, * marks a group on the surface.", "molecules": ["aluminium trichloride"], "series": [{"series": "exchange with a surface group, as the crystal changes (reaction: AlCl₃(g) + H* → AlCl₂* + HCl(g); face: (0001)-2×2 with N adatoms; cover of the other sites: H; at a surface N adatom)", "what_changes": "the crystal", "here": "InN"}, {"series": "exchange with a surface group, as the reaction changes (crystal: InN; face: (0001)-2×2 with N adatoms; cover of the other sites: H; at a surface N adatom)", "what_changes": "the reaction", "here": "AlCl₃(g) + H* → AlCl₂* + HCl(g)"}, {"series": "exchange with a surface group, as the face changes (reaction: AlCl₃(g) + H* → AlCl₂* + HCl(g); crystal: InN; cover of the other sites: H)", "what_changes": "the face", "here": "(0001)-2×2 with N adatoms, at a surface N adatom"}], "method": {"slab": "The slab has 8 atomic layers, and was built at the bulk's r²SCAN+rVV10 lattice constants. Its lowest two layers are held, as is the underside's ending of H on three dangling bonds in four and BF₃ on the fourth. The top's reconstruction and cover were chosen, and weren't tested against others. For this record DFT relaxed all but the 45 held atoms of the slab's 126 (In₄₈B₃N₅₁H₁₅F₉), in a periodic cell of 12.25 by 12.25 Å at 120° (1.30 nm²) that is 30 Å high.", "dft": "Plane-wave PAW DFT in our DFT code, with a cutoff of 570 eV (around which the plane waves fade out), a 2×2 mesh of k-points shifted from Γ by 0.5 and 0.5 of a step, Gaussian smearing of 0.02 eV and a dipole correction. Each gas is one molecule in a box, at the same cutoff. Structures were converged on r²SCAN+rVV10's own forces, to 0.03 eV/Å unless a doubt says otherwise, by our optimiser, in which a learned potential only chooses the next point. Each energy is then a single point with a search for lower electronic states, magnetic ones included. The values in HSE06-D3(BJ), rev-vdW-DF2 and RPBE are such single points on r²SCAN+rVV10's structures, and not those methods' own minima or saddles. RPBE has no dispersion term, so can put a state that dispersion binds, as it does a large adsorbed molecule, far too high.", "search": "Paths were searched with the potential PET-MAD (PET-MAD-S 1.6, learned from r²SCAN without spin), with D3(BJ) added. From 1 choice of reacting atoms it relaxed 100 poses with the bonds half made, tried to climb from 7 of them to saddles, and drove the bonds from 10 other starts, and found 7 paths, repeats included. 2 of the lowest paths were then tried in DFT. The record gives one that runs downhill from the gas if there is one, and otherwise the lowest, preferring those without side reactions. Each saddle has a negative curvature in DFT, and was followed down on both sides. A lower path, or another reaction altogether, may exist. Any barrier between the gas and the path's start wasn't searched for in DFT.", "zero_point_terms": "They are harmonic, from the vibrations of 9 atoms at and around the reacting bonds, with all the others held. Each is for r²SCAN+rVV10's own states, and needn't suit a method whose value is between others.", "warnings": "The optimiser's points go through the program's interface for dynamics, which can warn of a trajectory's energy whenever the search jumps to an unrelated structure. A real change of electronic state at a given structure shows against its single point, and is then listed as a doubt."}, "known_errors": ["This sort of step hasn't been checked against measurements. Where 17 of our saddles' energies from the gas were set against experiments, mostly for small molecules on silicon and metals, r²SCAN+rVV10 was off by 0.38 eV on average (70% of their mean size), and too low in 16. On the same structures the error was 0.30 eV (55%) in rev-vdW-DF2, 0.28 eV (51%) in RPBE.", "In 94 random steps of this kind, a second search with two to four times the tries found a path more than 0.1 eV lower, or one with no barrier, in 6, where barriers averaged 1.0 eV. Six slower ones hadn't ended, and neither search can find a mechanism that wasn't among its routes.", "On our structures, mostly of non-metals, VASP's single points repeated 133 of r²SCAN+rVV10's barriers to 0.008 eV on average (1% of their mean size), and 159 reaction energies to 0.012 eV (1%). A finer k-mesh moved such values by under 0.01 eV on average (under 1%), and by 0.17 eV at most.", "Energies are electronic ones, extrapolated to no smearing, with no zero-point, thermal or entropy terms and no spin–orbit coupling. They hold for this slab and coverage, and the slab's size wasn't varied for this case."], "doubts": ["Some of these results are doubtful; see the notes after them."], "reacting_bonds": {"site_and_mechanism": "the molecule's Cl atom bonds to the surface group's H atom, and the rest of the molecule stays on the surface", "bonds_to_form": ["Cl128–H125"], "bonds_to_break": ["N119–H125"], "pairs_that_the_search_drew_together": ["Al127–N119"], "bonds_free_to_break_or_stay": ["Al127–Cl128"]}, "outcome": "One saddle was found on the path. The path's largest rise is from the adsorbed complex to the products apart.", "values": [{"quantity": "barrier", "definition": "The energy of the saddle less that of the adsorbed complex. The path itself starts 0.16 eV above the latter, and no barrier between those two was calculated.", "eV": {"r²SCAN+rVV10": 3.19, "HSE06-D3(BJ)": 3.35, "rev-vdW-DF2": 2.88, "RPBE": 2.73}, "agreement": "The slab's 3 methods with dispersion span 0.47 eV, or 15% of r²SCAN+rVV10's value.", "zero_point_term_to_add_eV": {"r²SCAN+rVV10": -0.12}}, {"quantity": "saddle's energy from the gas", "definition": "The energy of the saddle less that of the reactants apart. It's negative where the saddle lies below the gas's level.", "eV": {"r²SCAN+rVV10": -0.11, "HSE06-D3(BJ)": -0.28, "rev-vdW-DF2": 0.03, "RPBE": 0.72}, "agreement": "The slab's 3 methods with dispersion lie on both sides of zero, and span 0.31 eV, or 282% of r²SCAN+rVV10's value. RPBE, without dispersion, has the opposite sign to r²SCAN+rVV10.", "zero_point_term_to_add_eV": {"r²SCAN+rVV10": -0.09}}, {"quantity": "reverse barrier", "definition": "The energy of the saddle less that of the path's end.", "eV": {"r²SCAN+rVV10": 0.13, "HSE06-D3(BJ)": 0.13, "rev-vdW-DF2": 0.13, "RPBE": 0.15}, "agreement": "The slab's 3 methods with dispersion span 0.00 eV, or 0% of r²SCAN+rVV10's value.", "zero_point_term_to_add_eV": {"r²SCAN+rVV10": -0.03}}, {"quantity": "largest rise", "definition": "Each method's own largest rise from one state to a later one, between the reactants and the products, among the states that it calculated. In r²SCAN+rVV10 it's from the adsorbed complex to the products apart.", "eV": {"r²SCAN+rVV10": 3.52, "HSE06-D3(BJ)": 3.68, "rev-vdW-DF2": 3.12, "RPBE": 2.73}, "agreement": "The slab's 3 methods with dispersion span 0.56 eV, or 16% of r²SCAN+rVV10's value.", "zero_point_term_to_add_eV": {"r²SCAN+rVV10": -0.14}}, {"quantity": "adsorption energy", "definition": "The energy of the adsorbed complex less that of the reactants apart. It's negative where the gas binds. The value includes a change of the surface's own, in which In6–N119 and In10–N119 parted. Only places near the reacting sites were searched.", "eV": {"r²SCAN+rVV10": -3.29, "HSE06-D3(BJ)": -3.63, "rev-vdW-DF2": -2.84, "RPBE": -2.0}, "agreement": "The slab's 3 methods with dispersion agree on the sign, and span 0.79 eV, or 24% of r²SCAN+rVV10's value. RPBE, without dispersion, has the same sign as r²SCAN+rVV10.", "zero_point_term_to_add_eV": {"r²SCAN+rVV10": 0.02}}, {"quantity": "reaction energy", "definition": "The energy of the products apart less that of the reactants apart. It's negative where the step releases energy. The surface after was relaxed from this path's end, and may not be in its lowest form.", "eV": {"r²SCAN+rVV10": 0.22, "HSE06-D3(BJ)": 0.06, "rev-vdW-DF2": 0.27, "RPBE": 0.63}, "agreement": "The slab's 3 methods with dispersion agree on the sign, and span 0.21 eV, or 95% of r²SCAN+rVV10's value. RPBE, without dispersion, has the same sign as r²SCAN+rVV10.", "zero_point_term_to_add_eV": {"r²SCAN+rVV10": -0.12}}, {"quantity": "reaction energy before anything leaves", "definition": "The energy of the path's end less that of the reactants apart.", "eV": {"r²SCAN+rVV10": -0.24, "HSE06-D3(BJ)": -0.41, "rev-vdW-DF2": -0.1, "RPBE": 0.58}, "agreement": "The slab's 3 methods with dispersion agree on the sign, and span 0.31 eV, or 129% of r²SCAN+rVV10's value. RPBE, without dispersion, has the opposite sign to r²SCAN+rVV10.", "zero_point_term_to_add_eV": {"r²SCAN+rVV10": -0.06}}, {"quantity": "desorption energy of what leaves", "definition": "The energy of the products apart less that of the path's end. It includes the surface's relaxation afterwards, and no barrier to it was searched for.", "eV": {"r²SCAN+rVV10": 0.46, "HSE06-D3(BJ)": 0.47, "rev-vdW-DF2": 0.37, "RPBE": 0.05}, "agreement": "The slab's 3 methods with dispersion agree on the sign, and span 0.10 eV, or 22% of r²SCAN+rVV10's value. RPBE, without dispersion, has the same sign as r²SCAN+rVV10.", "zero_point_term_to_add_eV": {"r²SCAN+rVV10": -0.05}}], "rate_constants": {"about": "log₁₀ of rates in s⁻¹ over one saddle at one site, by harmonic transition-state theory. Each takes its method's energies, and r²SCAN+rVV10's quantum vibrations of the atoms that the zero-point terms cover, with those under 50 cm⁻¹ raised to that. The spread is that of the methods with dispersion. It isn't the whole error, since tunnelling, other paths, anharmonic motion and the other atoms' entropy are left out. None is given where a barrier is too low for the theory, or from a molecule that the method binds by under 3kT. They haven't been checked against measurements, and aren't rates of growth or etching.", "tables": [{"of": "From the adsorbed complex over the saddle. The molecule can desorb instead, so this doesn't rank gases by how readily they react. The products lie above this saddle, so the whole step can be far slower.", "rates": [{"celsius": 400, "log10_per_second": {"r²SCAN+rVV10": -9.4, "HSE06-D3(BJ)": -10.6, "rev-vdW-DF2": -7.1, "RPBE": -6.0}, "spread_in_decades": 3.5}, {"celsius": 550, "log10_per_second": {"r²SCAN+rVV10": -5.1, "HSE06-D3(BJ)": -6.1, "rev-vdW-DF2": -3.2, "RPBE": -2.3}, "spread_in_decades": 2.9}, {"celsius": 700, "log10_per_second": {"r²SCAN+rVV10": -2.2, "HSE06-D3(BJ)": -3.0, "rev-vdW-DF2": -0.6, "RPBE": 0.2}, "spread_in_decades": 2.4}]}, {"of": "Backwards from the path's end over the saddle. The molecule can desorb instead, so this doesn't rank gases by how readily they react.", "rates": [{"celsius": 400, "log10_per_second": {"r²SCAN+rVV10": 12.2, "HSE06-D3(BJ)": 12.2, "rev-vdW-DF2": 12.2, "RPBE": null}, "spread_in_decades": 0.0}, {"celsius": 550, "log10_per_second": {"r²SCAN+rVV10": null, "HSE06-D3(BJ)": 12.3, "rev-vdW-DF2": 12.3, "RPBE": null}}]}]}, "states": {"about": "All of these are r²SCAN+rVV10's, unless a key names another method. An atom's number is its place in the cell, and a bonded neighbour is any atom within about 1.3 times the sum of the covalent radii, which at a saddle can be a mere contact. Energies count from the surface before the step, with any arriving gas far away. An imaginary wavenumber is from DFT's curvature along a direction that the optimiser's model gave, so its size is a lower limit. Stiff vibrations are the harmonic ones above 1300 cm⁻¹, of the atoms around the reacting bonds alone. A slab's gap and edges are those of the whole thin slab at its k-points, surface states and underside included, so they aren't the material's own. Those points omit Γ, so they can overstate even the slab's gap, and serve only to compare states. Where a molecule has no bound empty level, its LUMO is a state of its box. The dipole is the whole cell's, and is positive where its positive end is on top.", "in_order": [{"state": "the surface before the step", "is": "a minimum", "lengths_Å": {"N119–H125": 1.02}, "stiff_vibrations_per_cm": [3474], "bonded_neighbours_Å": {"N119": "H125 1.02, In10 2.25, In7 2.26, In6 2.26", "H125": "N119 1.02"}, "bader_charges_e": {"N119": -1.35, "H125": 0.35}, "gap_eV": {"r²SCAN+rVV10": 1.17, "HSE06-D3(BJ)": 1.77}, "band_edges_from_the_vacuum_eV": {"r²SCAN+rVV10": {"highest_filled": -5.23, "lowest_empty": -4.07}, "HSE06-D3(BJ)": {"highest_filled": -5.61, "lowest_empty": -3.83}}, "dipole_e_Å": 1.78}, {"state": "the arriving gas", "is": "a molecule of AlCl₃", "lengths_Å": {"Al127–Cl128": 2.07}, "bonded_neighbours_Å": {"Al127": "Cl129 2.07, Cl130 2.07, Cl128 2.07", "Cl128": "Al127 2.07"}, "bader_charges_e": {"Al127": 2.44, "Cl128": -0.81}, "homo_lumo_gap_eV": {"r²SCAN+rVV10": 6.51, "HSE06-D3(BJ)": 7.14}}, {"state": "the adsorbed complex", "is": "a minimum off the path, the lowest that was found with the gas whole, which may lie at another site", "energy_eV": -3.29, "lengths_Å": {"Al127–Cl128": 2.1, "Al127–N119": 1.77, "Cl130–In10": 2.57}, "stiff_vibrations_per_cm": [3532], "bonded_neighbours_Å": {"In10": "N22 2.13, N20 2.15, N24 2.17, Cl130 2.57", "N119": "H125 1.01, Al127 1.77, In7 2.07", "Al127": "N119 1.77, Cl128 2.10, Cl129 2.27, Cl130 2.29", "Cl128": "Al127 2.10", "Cl130": "Al127 2.29, In10 2.57"}, "bader_charges_e": {"In10": 1.54, "N119": -1.73, "Al127": 2.48, "Cl128": -0.83, "Cl130": -0.77, "sum over the atoms from the gas": 0.11}, "gap_eV": {"r²SCAN+rVV10": 1.17, "HSE06-D3(BJ)": 1.86}, "dipole_e_Å": 0.93, "other_bonds_since_the_reactants": "In6–Cl129 and In10–Cl130 formed, and In6–N119 and In10–N119 parted"}, {"state": "the path's start", "is": "a minimum", "energy_eV": -3.13, "lengths_Å": {"Cl128–H125": 3.47, "N119–H125": 1.03, "Al127–N119": 1.82, "Al127–Cl128": 2.1}, "other_bonds_since_the_reactants": "In7–Cl130 and In10–Cl129 formed, and In7–N119 parted"}, {"state": "the saddle", "is": "a saddle", "energy_eV": -0.11, "lengths_Å": {"Cl128–H125": 1.29, "N119–H125": 2.66, "Al127–N119": 1.77, "Al127–Cl128": 2.53}, "angles_deg": {"N119–H125–Cl128": 109, "Al127–Cl128–H125": 80}, "imaginary_wavenumber_per_cm": 99, "stiff_vibrations_per_cm": [2802], "bonded_neighbours_Å": {"N119": "Al127 1.77, In10 2.26, In6 2.27, In7 2.35", "H125": "Cl128 1.29", "Al127": "N119 1.77, Cl129 2.11, Cl130 2.15, Cl128 2.53", "Cl128": "H125 1.29, Al127 2.53"}, "bader_charges_e": {"N119": -1.85, "H125": 0.34, "Al127": 2.45, "Cl128": -0.35}, "gap_eV": {"r²SCAN+rVV10": 1.18, "HSE06-D3(BJ)": 1.79}, "dipole_e_Å": 1.63}, {"state": "the path's end", "is": "a minimum", "energy_eV": -0.24, "lengths_Å": {"Cl128–H125": 1.29, "N119–H125": 3.94, "Al127–N119": 1.76, "Al127–Cl128": 2.6}, "stiff_vibrations_per_cm": [2838], "bonded_neighbours_Å": {"N119": "Al127 1.76, In10 2.25, In6 2.26, In7 2.32", "H125": "Cl128 1.29", "Al127": "N119 1.76, Cl129 2.12, Cl130 2.15, Cl128 2.60", "Cl128": "H125 1.29, Al127 2.60"}, "bader_charges_e": {"N119": -1.86, "H125": 0.34, "Al127": 2.45, "Cl128": -0.36}, "gap_eV": {"r²SCAN+rVV10": 1.18, "HSE06-D3(BJ)": 1.79}, "dipole_e_Å": 1.69}, {"state": "the surface after the step", "is": "a minimum", "lengths_Å": {"Al127–N119": 1.75}, "bonded_neighbours_Å": {"N119": "Al127 1.75, In10 2.27, In6 2.28, In7 2.32", "Al127": "N119 1.75, Cl129 2.08, Cl130 2.14"}, "bader_charges_e": {"N119": -1.88, "Al127": 2.42}, "gap_eV": {"r²SCAN+rVV10": 1.18, "HSE06-D3(BJ)": 1.79}, "band_edges_from_the_vacuum_eV": {"r²SCAN+rVV10": {"highest_filled": -5.79, "lowest_empty": -4.61}, "HSE06-D3(BJ)": {"highest_filled": -6.19, "lowest_empty": -4.4}}, "dipole_e_Å": 1.38}, {"state": "the leaving gas", "is": "a molecule of HCl", "lengths_Å": {"Cl128–H125": 1.28}, "stiff_vibrations_per_cm": [2972], "bonded_neighbours_Å": {"H125": "Cl128 1.28", "Cl128": "H125 1.28"}, "bader_charges_e": {"H125": 0.29, "Cl128": -0.29}, "homo_lumo_gap_eV": {"r²SCAN+rVV10": 7.78, "HSE06-D3(BJ)": 8.29}}]}, "structures": {"about": "Positions in Å of the reacting groups and the atoms that hold them, with the vacuum along +z. The slab is periodic in its plane, so two bonded atoms may be printed a cell apart. The minima and saddles are r²SCAN+rVV10's.", "the path's start": "In6 4.09 3.68 17.30; In7 0.96 5.32 17.14; In10 4.11 6.94 17.36; N119 3.97 5.19 18.92; H125 4.95 5.19 19.25; Al127 2.99 5.89 20.28; Cl128 3.24 5.27 22.27; Cl129 3.42 8.04 20.02; Cl130 0.84 5.56 19.74", "the saddle": "In6 4.01 3.70 17.26; In7 1.17 5.31 17.27; In10 4.02 6.94 17.28; N119 3.12 5.32 18.59; H125 3.92 3.67 20.51; Al127 2.49 5.86 20.15; Cl128 3.24 3.90 21.58; Cl129 3.33 7.45 21.25; Cl130 0.35 5.66 20.32", "the path's end": "In6 4.01 3.69 17.27; In7 1.17 5.31 17.27; In10 4.01 6.93 17.29; N119 3.10 5.31 18.56; H125 3.65 3.33 21.93; Al127 2.50 5.29 20.22; Cl128 2.86 2.84 21.03; Cl129 3.46 6.08 21.93; Cl130 0.35 5.29 20.32"}, "notes_on_the_results": {"doubts": ["Another proposed path, which might be lower, came to nothing in DFT. It reacted in another way first.", "At the saddle none of the step's own bonds is clearly forming or breaking: each is either well beyond a bond's length or little changed by the unstable mode, in which H125 moves most. So it's either a very loose saddle or that of another motion on the way, such as a group's turning. Values that rest on it are this path's, and a better path may lie lower."]}, "run_times": ["relaxations with the learned potential PET-MAD and D3(BJ) (126 atoms): 28 s on 8 vCPUs (Intel Xeon).", "search for the step's paths with the learned potential PET-MAD and D3(BJ) (130 atoms): 5,428 s on 16 vCPUs (AMD EPYC).", "r²SCAN+rVV10 relaxation in our DFT code, with the learned potential PET-MAD choosing the steps, 5 runs (126 to 130 atoms): 95 to 439 s each on 16 vCPUs (AMD EPYC, Intel Xeon).", "r²SCAN+rVV10 single point in our DFT code, with a search for lower electronic states, 8 runs (126 to 130 atoms): 165 to 541 s each on 16 vCPUs (AMD EPYC, AMD EPYC 9755, Intel Xeon).", "r²SCAN+rVV10 relaxation of a molecule in our DFT code, with the learned potential PET-MAD choosing the steps, 2 runs (2 to 4 atoms): 28 to 34 s each on 8 vCPUs (Intel Xeon).", "r²SCAN+rVV10 single point of a molecule in our DFT code, with a search for lower electronic states, 2 runs (2 to 4 atoms): 38 to 40 s each on 8 vCPUs (Intel Xeon).", "r²SCAN+rVV10 search for saddles and their ends in our DFT code, with the learned potential PET-MAD choosing the steps (130 atoms): 17,437 s on 16 vCPUs (Intel Xeon).", "rev-vdW-DF2 single point of a molecule in our DFT code, with a search for lower electronic states, 2 runs (2 to 4 atoms): 29 to 46 s each on 8 vCPUs (AMD EPYC 9755, Intel Xeon).", "RPBE single point of a molecule in our DFT code, with a search for lower electronic states, 2 runs (2 to 4 atoms): 9 to 13 s each on 8 vCPUs (AMD EPYC 9755, Intel Xeon).", "HSE06-D3(BJ) single point of a molecule in our DFT code, with a search for lower electronic states, 2 runs (2 to 4 atoms): 20 to 42 s each on 8 vCPUs (AMD EPYC 9755, Intel Xeon).", "rev-vdW-DF2 single point in our DFT code, with a search for lower electronic states (126 atoms): 379 s on 16 vCPUs (Intel Xeon).", "RPBE single point in our DFT code, with a search for lower electronic states (126 atoms): 162 s on 16 vCPUs (AMD EPYC).", "HSE06-D3(BJ) single point in our DFT code, with a search for lower electronic states (126 atoms): 1,490 s on 16 vCPUs (AMD EPYC).", "rev-vdW-DF2 single points on 4 structures in our DFT code, with a search for lower electronic states (130 atoms): 1,225 s on 16 vCPUs (Intel Xeon).", "RPBE single points on 4 structures in our DFT code, with a search for lower electronic states (130 atoms): 1,072 s on 16 vCPUs (Intel Xeon 6975P-C).", "HSE06-D3(BJ) single points on 4 structures in our DFT code, with a search for lower electronic states (130 atoms): 142 s on one H100.", "r²SCAN+rVV10 force constants by finite differences in our DFT code, 5 runs (126 to 130 atoms): 1,136 to 2,078 s each on 16 vCPUs (AMD EPYC, Intel Xeon).", "r²SCAN+rVV10 force constants by finite differences in our DFT code, 2 runs (2 to 4 atoms): 82 to 107 s each on 8 vCPUs (Intel Xeon)."]}